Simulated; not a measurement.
{"formula": "Tb3AcS6", "space_group": "P2_1/m", "property": "relaxed structure and formation energy", "method": {"name": "r²SCAN+rVV10", "program": "our DFT code", "known_error": "On compounds with a large volume per atom in our tests, it missed measured formation enthalpies by 0.06 eV per atom and volumes by 1.7% on average."}, "notes": ["A learned potential took the relaxation's first steps, and DFT finished it. No distortion of lower symmetry was looked for, except any that an order of spins or orbitals brings, so the crystal may be unstable against one.", "The values with spin–orbit coupling rest on a further run, with no atom moved. All the others leave it out. In our tests on six compounds, our DFT code and VASP differed by 0.01 eV per atom on average in the coupling's effect on the formation energy.", "The hull is built from a list of measured and predicted phases of these elements, in the same method. Most of those were relaxed by a learned potential and then loosely by DFT, which in a few left the potential's cell as it was.", "A label such as Tb1 counts that element's sites, in the structure's order.", "Our list of phases has no other structure of this formula, so none was compared.", "Tb is calculated as trivalent, with its 4f electrons held in the core, so their moment and levels are left out. Its PAW file is pslibrary's, regenerated with an added f projector that was set by agreement with VASP.", "Holding 4f in the core leaves false steps in formation energy from one lanthanide to the next. The energy above the hull mostly cancels these steps. A frozen 4f shell overstates the lanthanides' contraction. In our r²SCAN tests against measured cells, insulators' volumes were typically 2% too large with Pr or Nd and 1 to 2% too small with Dy to Tm, against 0.5% too large with Y, La or Lu.", "Actinium has no stable isotope, so this crystal is radioactive.", "The gap in r²SCAN+rVV10 is typically 20 to 30% too narrow, by our tests.", "Its values with spin–orbit coupling are our DFT code's without it, plus the changes that VASP finds in r²SCAN, since our DFT code can't add it with our PAW files that hold 4f electrons in the core."], "values": {"formation_energy_eV_per_atom": -2.485, "energy_above_hull_meV_per_atom": 0, "band_gap_eV": 1.45, "gap_is_direct": true, "least_direct_gap_eV": 1.45, "density_g_per_cm3": 6.05, "volume_Å3_per_atom": 24.58, "magnetic_order_without_4f_moments": "none", "formation_energy_with_spin_orbit_eV_per_atom": -2.472, "band_gap_with_spin_orbit_eV": 1.42, "least_direct_gap_with_spin_orbit_eV": 1.42, "dimensions_of_bonding": 3, "is_polar": false, "nearest_neighbours_Å": {"Tb–S": 2.66, "Ac–S": 3.03}, "neighbours": {"Tb1 and Tb2": "6 S at 2.66 to 2.82 Å [TbS₆ octahedron, angles 83 to 102°]", "Tb3": "7 S at 2.71 to 2.92 Å", "Ac": "8 S at 3.03 to 3.13 Å", "S1 and S2": "4 Tb at 2.68 to 2.87 Å", "S3": "2 Tb at 2.92 Å and 3 Ac (2 at 3.03 and 1 at 3.04 Å)", "S4": "3 Tb (1 at 2.73 and 2 at 2.82 Å) and 2 Ac at 3.11 Å", "S5": "3 Tb (2 at 2.66 and 1 at 2.75 Å) and 1 Ac at 3.11 Å", "S6": "3 Tb (2 at 2.79 and 1 at 2.88 Å) and 2 Ac at 3.13 Å"}, "lowest_mixture_of_other_formulas": [{"formula": "Tb2S3", "space_group": "Pnma", "share_of_atoms": 0.75, "formation_energy_eV_per_atom": -2.447, "structure_is_from": "the Materials Project"}, {"formula": "Ac2S3", "space_group": "Pnma", "share_of_atoms": 0.25, "formation_energy_eV_per_atom": -2.557, "structure_is_by_analogy": true}], "energy_above_that_mixture_meV_per_atom": -11}, "structure": {"cell": {"a": 11.158, "b": 4.058, "c": 11.48, "beta": 108.94}, "sites": [["Tb", "2e", 0.0477, 0.25, 0.1662], ["Tb", "2e", 0.3379, 0.25, 0.9102], ["Tb", "2e", 0.8228, 0.25, 0.4988], ["Ac", "2e", 0.4446, 0.25, 0.3019], ["S", "2e", 0.0202, 0.25, 0.3896], ["S", "2e", 0.1102, 0.25, 0.9492], ["S", "2e", 0.3747, 0.25, 0.5367], ["S", "2e", 0.5832, 0.25, 0.9111], ["S", "2e", 0.7008, 0.25, 0.2482], ["S", "2e", 0.7774, 0.25, 0.732]], "relaxed_in": "r²SCAN+rVV10", "before_relaxation": {"source": "a calculated one from the Alexandria database", "space_group": "P2_1/m", "cell": {"a": 11.228, "b": 4.085, "c": 11.531, "beta": 108.79}, "sites": [["Tb", "2e", 0.0493, 0.25, 0.1664], ["Tb", "2e", 0.3383, 0.25, 0.9103], ["Tb", "2e", 0.8226, 0.25, 0.4989], ["Ac", "2e", 0.4459, 0.25, 0.3029], ["S", "2e", 0.0217, 0.25, 0.3904], ["S", "2e", 0.1085, 0.25, 0.9471], ["S", "2e", 0.3755, 0.25, 0.5371], ["S", "2e", 0.5829, 0.25, 0.9105], ["S", "2e", 0.7002, 0.25, 0.248], ["S", "2e", 0.7758, 0.25, 0.7314]]}}, "notes_on_the_results": {"notes": ["Through its 6 S, Tb1 shares edges with 6 Tb and 1 Ac, and corners with 4 Tb (Tb–S–Tb 114 to 140°) and 2 Ac. Through its 6 S, Tb2 shares edges with 4 Tb and 3 Ac, and corners with 5 Tb (Tb–S–Tb 114 to 132°) and 2 Ac. Through its 7 S, Tb3 shares a face with 1 Ac, edges with 6 Tb and 2 Ac, and corners with 3 Tb and 2 Ac. Through its 8 S, Ac shares faces with 1 Tb and 2 Ac, edges with 6 Tb and 2 Ac, and corners with 6 Tb.", "The formation energy is relative to hcp Tb (taken without spin, though weak 5d moments would lower that metal by about 20 meV per atom in r²SCAN with 4f frozen), fcc Ac and orthorhombic S₈.", "The relaxed crystal is itself among the listed phases, one from Alexandria.", "No moments survive from a start with parallel spins.", "The band gap is direct, at Γ.", "In VASP's r²SCAN, the gap with spin–orbit coupling is 1.48 eV, against 1.51 eV without it."]}, "run_times": {"relaxation_and_ground_state": ["The learned potential PET-OMat, first guess at the structure, which DFT may not use (20 atoms): 10 s on 4 vCPUs (AMD EPYC).", "Our DFT code, r²SCAN+rVV10 single point, 2 runs (20 atoms): 13 s (84 k-points) and 42 s (20 k-points, spin-polarised) on 16 vCPUs.", "Our DFT code, r²SCAN+rVV10 relaxation (20 atoms, 20 k-points, 7 steps): 92 s on 16 vCPUs (Intel Xeon).", "Our DFT code, r²SCAN+rVV10 single point with band energies (20 atoms, 18 k-points, bands at 57 k-points): 25 s on 16 vCPUs (Intel Xeon).", "Our DFT code, r²SCAN+rVV10 single point with band energies (20 atoms, 18 k-points, bands at 5 k-points): 46 s on 4 vCPUs (Intel Xeon)."]}}